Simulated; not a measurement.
{"formula": "KLiWO4·H2O", "space_group": "Pbca", "property": "vacancy", "of": {"defect": "Li vacancy", "charge": 0}, "method": {"name": "r²SCAN supercell, relaxed in a fixed cell", "program": "dft", "known_error": "In 25 pure metals the vacancy's energy was 0.3 eV from the measured one on average and up to 1.1 eV off, and five vacancies other than O's in compounds with a gap were 0.2 to 1.1 eV too low; no alloy or metallic compound was checked, and of magnetic compounds only two oxides, whose O vacancies were 0.3 and 0.9 eV too high."}, "notes": ["It is in a supercell of 160 atoms that repeats every 13.1 Å.", "In the compound the chemical potential of Li is at most its element's, and wherever it is lower, the vacancy costs less by as much.", "Only the neutral defect was calculated, though in a crystal with a gap a charged one may cost less.", "The values leave out spin–orbit coupling.", "The remaining notes are on the crystal's structure and ground state.", "In a wide-gap oxide of Ti, V, Nb, Ta, Mo or W, the gap in r²SCAN is typically 0 to 15% below the measured edge of absorption, by our tests."], "caution": "Some of these results are doubtful; see the notes after them.", "values": {"formation_energy_with_its_atom_put_in_its_element_eV": 6.05, "the_same_with_no_atom_moved_eV": 6.4, "element_as": "bcc Li (space group Im-3m)", "change_of_net_moment_muB": 1.0}, "structure": {"cell": {"a": 7.691, "b": 12.837, "c": 10.628}, "sites": [["K", "8c", 0.1883, 0.1332, 0.197], ["Li", "8c", 0.0132, 0.1768, 0.9317], ["W", "8c", 0.0631, 0.6235, 0.87], ["O", "8c", 0.0334, 0.0031, 0.6669], ["O", "8c", 0.0666, 0.1945, 0.5191], ["O", "8c", 0.0809, 0.7012, 0.7316], ["O", "8c", 0.1384, 0.6056, 0.4462], ["O", "8c", 0.2251, 0.1007, 0.934], ["H", "8c", 0.1597, 0.5302, 0.4431], ["H", "8c", 0.2514, 0.6357, 0.4723]], "relaxed_in": "r²SCAN", "starting_structure": "a measured one from the Crystallography Open Database"}, "ground_state": {"method": "r²SCAN", "program": "dft", "energy_above_hull_meV_per_atom": 0, "magnetic_order": "none"}, "notes_on_the_results": {"notes": ["Relaxing moves the nearest atoms: 4 O by between 0.16 Å inwards and 0.17 Å outwards. The distances that shorten by 0.4 Å or more, to under 3.6 Å, are 1 O–W from 3.81 to 3.37 Å, 1 O–W from 3.99 to 3.44 Å, 1 H–O from 3.17 to 1.59 Å, 1 H–W from 4.47 to 3.10 Å, 1 O–O from 2.65 to 2.20 Å, 1 H–W from 3.87 to 3.33 Å and 9 more, which may include new bonds. One further H atom moves by 1.4 Å.", "The crystal's gap in r²SCAN is 5.74 eV, and the vacancy leaves 1.0 empty states in it, about 0.9 eV above the valence band, and 3.0 empty states in it, about 5.4 eV above the valence band. Further empty levels lie down to about 0.3 eV under the conduction band, and its filled levels lie up to about 0.2 eV above the valence band.", "Many real oxides, nitrides and halides trap a hole on one or two anions beside a cation's vacancy, and a functional without exact exchange tends to spread it. So such a vacancy's empty levels may lie much deeper in the gap, and nothing here shows that it is a shallow acceptor.", "A learned potential (PET-OMat) gave DFT its first guess. It also pushed the atoms around this vacancy to look for other minima, and the lowest that it reached in that way led DFT to the form that counts. Such a search can miss a still lower one. Also relaxed: the same site from its first guess, 0.13 eV higher (its largest move is O's 0.27 Å)."]}, "run_times": {"this_property": ["Choice of a supercell: 1 s on 16 vCPUs (Intel Xeon).", "The learned potential PET-OMat, relaxations of a supercell with a vacancy (159 atoms, 1 defect position): 10 min on 16 vCPUs (AMD EPYC).", "r²SCAN relaxation in a fixed cell, 5 runs (4 k-points): from 43 s (159 atoms, 5 steps) to 6.4 min (159 atoms, spin-polarised, 20 steps) on 16 vCPUs (AMD EPYC), summing to 11 min.", "r²SCAN single point, 10 runs: from 14 s (80 atoms, 16 k-points) to 2.3 min (159 atoms, 2×2×2 k-mesh, spin-polarised) on 16 vCPUs, summing to 14 min.", "Together these used 9.4 vCPU-hours.", "Its runs, timed or not, include those on the perfect crystal, but not any shared ones behind its element's energy."]}}